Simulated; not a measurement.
{"material": "amorphous SiO₂/largely crystalline HfO₂ with an oxide layer of 75% Be and 25% Sc", "family": "dipole layers between amorphous silica and largely crystalline hafnia", "design": {"dopant": "Sc", "codopant": "Be", "share": 75}, "added_cations_1e14_per_cm2": {"Be": 5.44, "Sc": 1.81}, "method": "Learned potentials made this structure. NEP89 quenched the two films, and PET-MAD relaxed them, and then, with every mass set to 25 u, melted the middle of the stack at 5000 K, held it at 3200 K for 4.5 ps, cooled it to 1400 K in 9 ps and then to 100 K, and relaxed it. r²SCAN at 500 eV (PAW, Γ point, dipole correction) then relaxed it for up to 12 steps, towards 0.12 eV/Å. Atoms tagged 0 stayed where the potentials put them, and those tagged 2 moved as one body. The undoped stacks' and crystalline oxides' values were calculated beforehand in the DFT code, with the same PAW files. A threshold shift is the vacuum step of a blank, which is the same stack with a layer of HfO₂, less this stack's.", "check_against_measurements": "This method missed its check: for six elements, differences between mean shifts were 0.32 V off, where 0.25 was allowed and predicting no change gives 0.44. That supports a large change's direction, and not its size. The other quantities are unchecked. No measured shift was compared for Be. Measured with Sc alone, in other stacks: −0.05 V for a whole film of its oxide, with fixed charge taken out (Adachi et al., ECS Transactions 11(4), 157, 2007).", "limits": "There is no silicon channel, gate metal or fixed charge, and the layer was put at the interface by hand. The potentials have no explicit long-range electrostatics. PET-MAD's energies favour large dipoles more than r²SCAN's do, so it probably exaggerates differences between layers. The slab's free faces can set its gap. The melt's height is fixed by an assumed volume for each oxide, which the added thickness mostly repeats.", "note": "This is one small glass. Its step scatters from glass to glass by 0.6 to 1.2 V, depending on the layer, so only the mean of many is a prediction. A state's shares are as the DFT code divides it among the atoms, and another division would give other shares.", "zero_of_the_shifts": "The blank only adds HfO₂ to HfO₂, which should shift nothing, yet its vacuum step lies 0.26 ± 0.05 V from that of the stack with no layer, for an unknown cause. So the zero of these shifts is unsure by about that much, and those from the blank were mostly more negative than the measured ones.", "threshold_shift_of_all_cells_V": {"mean": 0.051, "standard_error": 0.065, "cells": 128, "mean_from_the_stack_with_no_layer": 0.316}, "r2SCAN": {"vacuum_step_hafnia_less_silica_eV": -2.343, "slab_gap_eV": 3.582, "highest_filled_state_shares": {"Si": 0.03, "O": 0.95, "Hf": 0.0, "Be": 0.02, "Sc": 0.0}, "lowest_empty_state_shares": {"Si": 0.0, "O": 0.39, "Hf": 0.61, "Be": 0.0, "Sc": 0.0}, "threshold_shift_V": 1.382, "largest_force_left_eV_per_angstrom": 0.103, "dopants": {"Be": {"effective_coordination_number": 3.33, "oxygen_bond_angstrom": 1.614, "share_of_its_oxygens_on_Si": 0.42, "share_of_its_oxygens_on_Hf": 0.74}, "Sc": {"effective_coordination_number": 4.68, "oxygen_bond_angstrom": 2.035, "share_of_its_oxygens_on_Si": 0.7, "share_of_its_oxygens_on_Hf": 0.6}}, "Si_O_Si_bridges": 40, "oxygens_on_one_Si": 16, "O_O_bonds": 0}, "structure_from_the_learned_potentials": {"cell_angstrom": [10.5, 10.5, 28.0], "elements": "Si O Si O O Si Si O Si O O O O Si O Si O O O O Si O Si O O Si Si Si O O O O Si O O Si O O O Si O O O Si O Si O O O O O O O Si Si O O O O O O O Si Si Si O Si O O Si O O Hf Hf Hf Hf Hf O O O Hf Hf O Hf Hf O O O O O O Hf O O O O O O Hf Hf O Hf O O O O O O Hf O O O Hf O Hf O Hf Hf O O O O O Hf O Hf O O O O O Hf Hf O Hf Hf O O O O O O O O Be Be O O O Be O Be O Sc O O Sc Be Be O O", "tags": "11110010100100000000010111100001010100101010001010110011000111111111001122212222211122112112121211111212111212122212112122121212122112212111212211111111111111111", "positions_angstrom": [[6.936, 4.744, 9.118], [2.627, 4.451, 10.094], [1.624, 10.092, 15.469], [5.349, 9.804, 13.83], [0.617, 8.298, 5.785], [5.634, 7.336, 8.466], [4.072, 3.742, 10.315], [6.863, 6.361, 8.915], [10.379, 8.786, 13.548], [8.092, 10.269, 7.862], [0.619, 5.64, 5.921], [4.992, 8.192, 9.715], [3.835, 1.949, 5.295], [0.667, 4.243, 6.751], [4.625, 6.351, 7.64], [8.202, 0.136, 6.267], [4.425, 3.103, 7.536], [7.179, 9.641, 5.455], [0.771, 4.534, 8.35], [8.822, 2.155, 8.496], [4.677, 1.736, 8.375], [5.414, 4.38, 9.648], [8.435, 2.931, 7.129], [3.132, 10.222, 9.716], [7.529, 6.096, 13.577], [4.221, 9.328, 10.597], [4.302, 3.293, 13.425], [1.352, 7.004, 6.381], [7.817, 1.752, 6.144], [5.42, 7.312, 5.294], [9.778, 3.491, 6.429], [1.4, 9.427, 13.931], [3.579, 0.453, 5.938], [9.525, 8.093, 18.544], [2.006, 3.444, 6.318], [5.747, 0.441, 12.733], [9.753, 10.49, 5.787], [1.272, 7.04, 8.015], [5.242, 10.498, 11.26], [5.799, 8.831, 5.86], [5.384, 1.978, 13.305], [2.869, 7.014, 5.832], [2.836, 2.767, 13.916], [7.788, 0.97, 8.91], [6.238, 1.427, 8.699], [0.658, 9.84, 6.283], [8.05, 4.351, 10.149], [2.009, 0.063, 5.728], [0.473, 6.091, 10.339], [0.725, 9.852, 7.892], [8.309, 0.201, 10.299], [9.817, 9.129, 12.064], [3.978, 0.544, 7.516], [3.627, 3.347, 6.141], [0.997, 4.581, 9.954], [9.664, 8.34, 9.596], [5.976, 8.555, 7.453], [4.214, 4.76, 5.542], [7.401, 4.099, 7.652], [0.095, 3.657, 10.895], [9.41, 9.708, 14.503], [4.0, 2.193, 9.79], [8.507, 4.856, 13.822], [0.531, 7.404, 9.435], [9.616, 9.708, 10.548], [3.6, 8.592, 11.875], [1.565, 9.878, 9.377], [10.101, 4.804, 14.212], [4.566, 9.791, 5.377], [4.319, 6.324, 6.037], [8.362, 3.803, 12.585], [1.646, 8.394, 10.021], [6.838, 4.401, 21.175], [9.426, 2.648, 22.273], [4.175, 9.65, 22.266], [0.335, 2.509, 18.509], [9.428, 9.647, 22.271], [8.279, 0.901, 22.699], [5.429, 6.148, 20.69], [2.707, 6.15, 20.886], [1.592, 4.401, 21.177], [2.447, 4.74, 17.06], [1.521, 6.541, 17.222], [7.965, 1.11, 17.549], [9.425, 6.146, 22.273], [5.469, 4.403, 22.65], [6.559, 8.0, 18.952], [1.169, 4.442, 18.939], [0.219, 7.903, 22.639], [1.572, 7.929, 19.133], [3.757, 5.956, 18.315], [1.592, 7.901, 21.169], [3.774, 3.384, 17.519], [8.277, 4.401, 22.701], [1.48, 0.914, 19.047], [0.218, 4.396, 22.647], [6.223, 4.489, 18.97], [9.642, 0.747, 18.515], [0.123, 6.375, 18.594], [0.416, 9.654, 18.552], [6.656, 0.796, 19.042], [6.841, 7.896, 21.171], [8.944, 3.027, 17.881], [2.704, 2.653, 20.889], [3.765, 8.496, 17.69], [1.038, 3.203, 16.701], [7.346, 0.435, 13.073], [0.18, 2.643, 20.691], [5.072, 2.457, 18.586], [7.959, 6.146, 20.879], [7.794, 4.049, 15.121], [5.426, 2.659, 20.69], [6.842, 0.9, 21.171], [2.704, 9.651, 20.878], [7.789, 7.665, 17.43], [5.468, 0.902, 22.638], [7.228, 9.758, 15.059], [5.149, 9.653, 18.546], [8.278, 7.893, 22.699], [0.948, 9.329, 16.699], [7.954, 2.652, 20.885], [3.028, 7.904, 22.696], [6.46, 2.539, 17.113], [4.175, 2.652, 22.276], [0.848, 1.01, 15.412], [1.589, 0.9, 21.172], [8.902, 5.819, 17.623], [3.028, 0.899, 22.697], [1.847, 5.05, 15.072], [0.177, 9.652, 20.686], [5.469, 7.901, 22.642], [7.486, 4.304, 17.207], [5.939, 6.21, 14.843], [3.028, 4.404, 22.706], [4.177, 6.151, 22.275], [1.004, 3.095, 14.656], [5.428, 9.646, 20.683], [6.41, 5.975, 16.749], [4.465, 7.578, 15.053], [8.201, 1.136, 15.508], [0.184, 6.146, 20.692], [9.876, 2.064, 13.873], [0.218, 0.896, 22.645], [7.951, 9.648, 20.889], [0.643, 5.935, 14.473], [4.269, 8.913, 16.223], [7.334, 7.835, 15.387], [5.664, 9.739, 16.553], [4.267, 3.82, 11.913], [2.839, 7.296, 18.101], [3.221, 9.937, 15.488], [9.089, 3.907, 11.116], [0.435, 0.154, 10.25], [3.539, 8.79, 13.751], [8.115, 9.638, 17.008], [0.137, 7.266, 13.936], [7.888, 2.25, 13.787], [9.81, 0.774, 14.806], [5.077, 5.684, 19.096], [4.1, 0.784, 18.664], [4.949, 4.49, 14.335]]}, "structure_after_r2SCAN": {"cell_angstrom": [10.5, 10.5, 28.0], "elements": "Si O Si O O Si Si O Si O O O O Si O Si O O O O Si O Si O O Si Si Si O O O O Si O O Si O O O Si O O O Si O Si O O O O O O O Si Si O O O O O O O Si Si Si O Si O O Si O O Hf Hf Hf Hf Hf O O O Hf Hf O Hf Hf O O O O O O Hf O O O O O O Hf Hf O Hf O O O O O O Hf O O O Hf O Hf O Hf Hf O O O O O Hf O Hf O O O O O Hf Hf O Hf Hf O O O O O O O O Be Be O O O Be O Be O Sc O O Sc Be Be O O", "tags": "11110010100100000000010111100001010100101010001010110011000111111111001122212222211122112112121211111212111212122212112122121212122112212111212211111111111111111", "positions_angstrom": [[6.953, 4.746, 9.122], [2.654, 4.458, 10.069], [1.485, 9.888, 15.392], [5.207, 9.64, 13.776], [0.617, 8.298, 5.785], [5.634, 7.336, 8.466], [4.078, 3.717, 10.322], [6.863, 6.361, 8.915], [10.254, 8.593, 13.464], [8.092, 10.269, 7.862], [0.619, 5.64, 5.921], [4.937, 8.151, 9.693], [3.835, 1.949, 5.295], [0.667, 4.243, 6.751], [4.625, 6.351, 7.64], [8.202, 0.136, 6.267], [4.425, 3.103, 7.536], [7.179, 9.641, 5.455], [0.771, 4.534, 8.35], [8.822, 2.155, 8.496], [4.677, 1.736, 8.375], [5.45, 4.35, 9.705], [8.435, 2.931, 7.129], [3.059, 10.202, 9.694], [7.361, 5.86, 13.484], [4.127, 9.269, 10.543], [4.195, 3.104, 13.403], [1.352, 7.004, 6.381], [7.817, 1.752, 6.144], [5.42, 7.312, 5.294], [9.778, 3.491, 6.429], [1.265, 9.254, 13.842], [3.579, 0.453, 5.938], [9.349, 7.851, 18.426], [2.006, 3.444, 6.318], [5.63, 0.279, 12.694], [9.753, 10.49, 5.787], [1.272, 7.04, 8.015], [5.151, 10.409, 11.209], [5.799, 8.831, 5.86], [5.293, 1.812, 13.268], [2.869, 7.014, 5.832], [2.728, 2.528, 13.84], [7.788, 0.97, 8.91], [6.238, 1.427, 8.699], [0.658, 9.84, 6.283], [8.111, 4.392, 10.119], [2.009, 0.063, 5.728], [0.486, 6.067, 10.342], [0.725, 9.852, 7.892], [8.254, 0.168, 10.293], [9.7, 8.985, 11.996], [3.978, 0.544, 7.516], [3.627, 3.347, 6.141], [1.017, 4.563, 9.948], [9.615, 8.289, 9.528], [5.976, 8.555, 7.453], [4.214, 4.76, 5.542], [7.401, 4.099, 7.652], [0.125, 3.628, 10.901], [9.284, 9.486, 14.444], [3.998, 2.172, 9.791], [8.364, 4.645, 13.734], [0.5, 7.37, 9.418], [9.539, 9.638, 10.506], [3.505, 8.505, 11.802], [1.494, 9.861, 9.382], [9.949, 4.606, 14.149], [4.566, 9.791, 5.377], [4.319, 6.324, 6.037], [8.285, 3.595, 12.49], [1.572, 8.382, 10.04], [6.613, 4.163, 21.058], [9.201, 2.41, 22.157], [3.95, 9.412, 22.15], [0.161, 2.282, 18.376], [9.203, 9.409, 22.154], [8.054, 0.663, 22.582], [5.204, 5.91, 20.574], [2.482, 5.912, 20.77], [1.367, 4.163, 21.061], [2.296, 4.526, 16.909], [1.324, 6.301, 17.095], [7.785, 0.887, 17.443], [9.2, 5.908, 22.156], [5.244, 4.165, 22.533], [6.367, 7.752, 18.853], [0.984, 4.211, 18.836], [-0.006, 7.664, 22.523], [1.385, 7.682, 19.018], [3.578, 5.737, 18.19], [1.367, 7.663, 21.053], [3.568, 3.146, 17.437], [8.052, 4.163, 22.585], [1.29, 0.68, 18.94], [-0.007, 4.158, 22.531], [6.027, 4.261, 18.859], [9.493, 0.518, 18.334], [-0.064, 6.118, 18.469], [0.236, 9.412, 18.425], [6.469, 0.561, 18.935], [6.616, 7.657, 21.055], [8.754, 2.804, 17.812], [2.48, 2.414, 20.773], [3.577, 8.256, 17.582], [0.859, 3.015, 16.574], [7.228, 0.217, 13.015], [-0.045, 2.405, 20.575], [4.889, 2.221, 18.461], [7.734, 5.908, 20.763], [7.664, 3.813, 15.021], [5.201, 2.42, 20.574], [6.617, 0.662, 21.055], [2.48, 9.413, 20.762], [7.611, 7.44, 17.334], [5.243, 0.664, 22.522], [7.087, 9.536, 14.966], [4.952, 9.416, 18.434], [8.054, 7.655, 22.582], [0.79, 9.078, 16.583], [7.729, 2.414, 20.768], [2.803, 7.666, 22.58], [6.278, 2.31, 16.992], [3.95, 2.414, 22.16], [0.712, 0.805, 15.359], [1.364, 0.662, 21.056], [8.717, 5.586, 17.511], [2.803, 0.661, 22.581], [1.726, 4.832, 14.926], [-0.048, 9.414, 20.569], [5.244, 7.663, 22.526], [7.313, 4.069, 17.089], [5.78, 6.015, 14.758], [2.803, 4.166, 22.59], [3.952, 5.913, 22.159], [0.87, 2.871, 14.53], [5.203, 9.408, 20.567], [6.244, 5.758, 16.652], [4.314, 7.381, 14.957], [8.076, 0.926, 15.418], [-0.041, 5.908, 20.576], [9.767, 1.811, 13.761], [-0.006, 0.657, 22.529], [7.726, 9.41, 20.773], [0.517, 5.721, 14.346], [4.115, 8.673, 16.123], [7.194, 7.615, 15.278], [5.507, 9.485, 16.465], [4.211, 3.738, 11.933], [2.638, 7.062, 17.979], [3.08, 9.727, 15.419], [9.103, 3.834, 11.069], [0.351, 0.107, 10.266], [3.386, 8.613, 13.666], [7.94, 9.413, 16.917], [0.022, 7.069, 13.832], [7.794, 2.036, 13.681], [9.676, 0.554, 14.734], [4.896, 5.468, 18.968], [3.918, 0.552, 18.546], [4.798, 4.263, 14.388]]}, "run_times": ["melt and quench of 2 cells with the learned potential PET-MAD, 64 runs (161 atoms): 1,920 to 4,810 s each on 4 vCPUs (AMD EPYC, Intel Xeon).", "r²SCAN relaxation, 128 runs (161 atoms): 111 to 1,269 s each on 16 vCPUs (AMD EPYC, Intel Xeon).", "HSE06 single point, 4 runs (161 atoms): 605 to 812 s each on 16 vCPUs (AMD EPYC, Intel Xeon)."]}